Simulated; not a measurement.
{"formula": "La3Co2Sn4", "space_group": "C2/m", "property": "electric field gradients and quadrupole couplings", "method": {"name": "r²SCAN", "program": "dft", "known_error": "In our tests on 74 crystals, none a known magnet or with a U, 83 quadrupole couplings lay typically 10% from the measured ones, but small ones can be far off, and in four salts with nearly degenerate d orbitals Fe's Mössbauer splittings were mostly 1.6 to 3 times too large."}, "notes": ["The gradients are for atoms at rest. Vzz is the tensor's principal value of largest size. A coupling is the size of eQVzz/h, for the isotope's tabulated quadrupole moment Q (Stone, IAEA, INDC(NDS)-0833, 2021). A site's number counts its element's sites in the structure's order.", "Spin–orbit coupling is left out, which can move the gradients at and beside Sn. In our tests it moved some heavy elements' by next to nothing, and Bi's in Bi₂Se₃ by over half.", "The gradients are those of the magnetic state, whose order, uneven filling of the orbitals or slight distortion can give a site a gradient or an asymmetry that the structure's symmetry forbids. Where it makes a site's atoms differ, the largest is given. An NQR line leaves out the hyperfine field of that order, which would split it.", "The remaining notes are on the crystal's structure and ground state.", "r²SCAN puts the magnetic metals Cr, Fe and Co too low in energy beside many of their compounds, so one that has been made can seem unstable, most of all where that element is among its competing phases.", "r²SCAN can give a metal moments that are too large, or that the real one lacks, and can choose the wrong order."], "caution": "Some of these results are doubtful; see the notes after them.", "structure": {"cell": {"a": 11.72, "b": 4.623, "c": 8.931, "beta": 105.94}, "sites": [["La", "2a", 0, 0, 0], ["La", "4i", 0.3726, 0, 0.313], ["Co", "4i", 0.3044, 0, 0.628], ["Sn", "4i", 0.0986, 0, 0.3962], ["Sn", "4i", 0.2916, 0, 0.9173]], "relaxed_in": "r²SCAN", "starting_structure": "a calculated one from the Alexandria database"}, "values": {"sites": {"La1": {"Vzz_1e21_V_per_m2": 2.83, "asymmetry": 0.14, "isotope": "139La", "quadrupole_coupling_size_MHz": 14.1, "highest_NQR_line_MHz": 3.02}, "La2": {"Vzz_1e21_V_per_m2": 2.68, "asymmetry": 0.25, "isotope": "139La", "quadrupole_coupling_size_MHz": 13.4, "highest_NQR_line_MHz": 2.85}, "Co": {"Vzz_1e21_V_per_m2": 3.03, "asymmetry": 0.55, "Vzz_axis": "at 86° to its shortest bond (to Sn)", "isotope": "59Co", "quadrupole_coupling_size_MHz": 30.8, "highest_NQR_line_MHz": 6.39}, "Sn1": {"Vzz_1e21_V_per_m2": 12.9, "asymmetry": 0.76}, "Sn2": {"Vzz_1e21_V_per_m2": -18.8, "asymmetry": 0.01}}}, "ground_state": {"method": "r²SCAN", "program": "dft", "energy_above_hull_meV_per_atom": 75, "magnetic_order": "antiferromagnetic"}, "notes_on_the_results": {"notes": ["By Löwdin's projections, Co's d orbitals hold 7.76 electrons, and dxy + dx²−y² − (dxz + dyz)/2 − dz² is +0.06, with z along the axis of Vzz. These counts move charge from anions to cations, so they compare only between sites with like neighbours, and to about 0.03 electron. A positive imbalance makes Vzz more positive, but uneven p orbitals, which aren't counted, often outweigh it.", "At La1, La2, Sn1 and Sn2, a coarser mesh of k-points may change the gradient by up to a quarter, or by 0.04 × 10²¹ V/m² where it is small.", "The remaining notes are on the crystal's structure and ground state.", "In its magnetic order, a distortion shifts atoms by up to 0.03 Å, which is averaged out in the structure that is given."]}, "run_times": {"this_property": ["r²SCAN single point with electric field gradients, 2 runs (18 atoms, spin-polarised): 2.4 min (240 k-points) and 5.3 min (490 k-points) on 16 vCPUs (AMD EPYC).", "r²SCAN single point (18 atoms, 240 k-points, spin-polarised): 3.3 min on 16 vCPUs (AMD EPYC).", "Together these used 2.9 vCPU-hours."]}}